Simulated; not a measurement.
{"formula": "YCu6Zn6", "space_group": "Immm", "property": "optical response and colour of a metal", "method": {"name": "r²SCAN", "program": "dft", "known_error": "In our tests on 21 metals, its reflectance near 633 nm missed the measured one by 4 percentage points in the median, but by 19 to 28 in copper, TiN and AuAl₂, and in an earlier test by 38 in VN."}, "notes": ["The spectrum is that of independent particles, without local fields or spin–orbit coupling. The free electrons' damping isn't calculated, but taken as 0.1 eV. The transitions between bands are smeared by 0.1 eV, and their lifetimes, which would smooth peaks and dips, are left out.", "A reflectance is a flat surface's at normal incidence, and the colour is that of its mirror reflection in daylight. They and ε are means over polarisations. The film is free-standing and has that mean ε, and the sunlight is AM1.5G. The sphere is far smaller than the wavelength, and a value for a range is a mean over photon energy.", "r²SCAN puts the filled d bands of Cu too high, so any transitions from them begin too low, in a true metal by some tenths of an eV.", "The lowest plasmon is taken as the first energy at which ε₁ rises through zero with an ε₂ under 2, or under 5 if that zero is sharp. The strongest peak of energy loss can lie far higher. Over 8 eV ε₁ often grazes zero, so the plasmon can be many eV wide, and another zero could have counted. Its energy hasn't been tested against measurement."], "values": {"unscreened_plasma_energy_of_free_electrons_eV": 4.72, "least_unscreened_plasma_energy_over_polarisations_eV": 4.56, "polarisation_of_plasmon_and_onset": "none, as they are those of the mean ε", "lowest_plasmon_eV": 13.01, "interband_onset_eV": null, "reflectance_percent": {"450 nm": 59, "550 nm": 72, "633 nm": 76, "650 nm": 76}, "permittivity_at_633_nm": {"ε1": -16, "ε2": 13}, "interband_ε2": {"0.5 eV": 178, "0.75 eV": 93, "1 eV": 52, "1.25 eV": 28, "1.5 eV": 18, "2 eV": 12, "3 eV": 7.2, "5 eV": 6.7}, "plasmonic_quality_−ε1/ε2_at_633_nm": 1.2, "colour_CIELAB": {"L*": 88, "a*": -1, "b*": 10, "C*": 10}, "sunlight_absorbed_by_an_opaque_piece_percent": 24, "daylight_through_a_10_nm_film_percent": 32, "width_of_hyperbolic_range_eV": 0.0, "absorption_of_a_small_sphere_in_water_um2_per_um3": {"400 to 700 nm": 23, "700 to 1350 nm": 2.4}, "mean_interband_ε2_from_800_to_2500_nm": 65}, "structure": {"cell": {"a": 4.855, "b": 8.561, "c": 8.687}, "sites": [["Y", "2a", 0, 0, 0], ["Cu", "4h", 0, 0.2757, 0.5], ["Cu", "8k", 0.25, 0.25, 0.25], ["Zn", "4g", 0, 0.3484, 0], ["Zn", "4i", 0, 0, 0.352], ["Zn", "4j", 0.5, 0, 0.2093]], "relaxed_in": "r²SCAN", "starting_structure": "a calculated one from the Alexandria database"}, "ground_state": {"method": "r²SCAN", "program": "dft", "energy_above_hull_meV_per_atom": 20, "magnetic_order": "none"}, "notes_on_the_results": {"notes": ["The free electrons' plasma energy is 4.72 eV (4.7 along a, 4.9 along b and 4.6 along c). With the transitions between bands, the lowest plasmon lies at 13.01 eV, where the mean ε₁ rises through zero and ε₂, with the free electrons' part, is 1.1.", "Up to 8 eV, the mean ε₂ of the transitions between bands has a local peak of 9.3 at 3.6 eV. It is already over 1 at 0.3 eV, the lowest energy that is looked at, so no onset is given. A clear window, in which it stays under 1 just above the plasmon, is looked for only where the plasmon lies under 5 eV.", "At 633 nm, by axis, ε is −18 + 15i along a, −18 + 10i along b and −12 + 14i along c. Depending on the polarisation, it reflects 76% along a, 81% along b and 69% along c, a contrast of 12 points.", "The absorption of a small sphere of it in water has no strong, clear peak between 0.5 and 5 eV, but rises to 79 μm² per μm³ by 5 eV. The sphere's plasmon needs ε₁ near −3.5 and a small ε₂."]}, "run_times": {"this_property": ["r²SCAN single point with independent-particle optics (13 atoms, 375 k-points, 163 bands, k·p interpolation between the k-points): 3.1 min on 4 vCPUs (AMD EPYC)."]}}